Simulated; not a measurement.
{"formula": "Sr3La2N4", "space_group": "C2/m", "property": "Bader charges", "method": {"name": "r²SCAN, with Bader's analysis of the density", "program": "our DFT code", "known_error": "In our tests on over 100 crystals, our DFT code's and VASP's mean charges of an element differed by 0.01 e in the median, and by about 0.3 e at most, in perchlorates, where our DFT code's match a calculation with all the electrons."}, "notes": ["Sites are numbered by element in the order of the structure's list, and are given only where an element's atoms differ by 0.05 e or more.", "A Bader charge is not an oxidation state: in a salt it's usually smaller, and in an alloy it also counts how the atoms share the space.", "Our own script averages the atoms' charges, and gives any maximum of the density on a bond between two like atoms of a non-metal or metalloid to those atoms.", "Electrons between the atoms, as in an electride, count as an atom's unless the density has a maximum there."], "caution": "The crystal's structure or ground state is in some doubt; see the notes after the results.", "values": {"mean_charges_e": {"Sr": 1.4, "La": 1.59, "N": -1.85}, "charges_of_unlike_sites_e": {"N1": -1.79, "N2": -1.91}, "mean_basin_volumes_Å3": {"Sr": 19.5, "La": 27.1, "N": 20.5}}, "structure": {"cell": {"a": 12.61, "b": 3.774, "c": 9.511, "beta": 120.64}, "sites": [["Sr", "2a", 0, 0, 0], ["Sr", "4i", 0.2085, 0, 0.8254], ["La", "4i", 0.3915, 0, 0.6307], ["N", "4i", 0.2004, 0, 0.3199], ["N", "4i", 0.4104, 0, 0.1236]], "relaxed_in": "r²SCAN", "starting_structure": "a calculated one from the Alexandria database"}, "ground_state": {"method": "r²SCAN", "program": "our DFT code", "energy_above_hull_meV_per_atom": 60, "magnetic_order": "none"}, "notes_on_the_results": {"notes": ["The remaining notes are on the crystal's structure and ground state.", "The ground state's bands, in r²SCAN, touch or overlap only slightly, and that functional can close a real gap."]}, "run_times": {"this_property": ["Our DFT code, r²SCAN single point with Bader charges (9 atoms, 480 k-points): 10 s on 16 vCPUs (AMD EPYC)."]}}